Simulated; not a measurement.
{"formula": "MgTa2O6", "space_group": "Pbcn", "property": "point defect", "of": {"defect": "Ta on Mg's site"}, "method": {"name": "DD-RSH-CAM supercell at one k-point, with the atoms held where r²SCAN left them after a search in PBEsol, and corrected for its size", "program": "VASP 6.6.1, with our DFT code for the band gap and the permittivities, and pydefect 0.10.1 for the correction"}, "notes": ["Charges from +3 to −3 were calculated, in a supercell of 144 atoms whose images lie 11.4 Å apart. There, at one mean-value k-point, away from Γ, VASP relaxed 33 defect structures with PBEsol, and then, with r²SCAN, the best at each charge that the defect held. A relaxation stops, often at its first step in the second functional, once it is predicted to gain under 4 meV more in the first or 8 meV in the second, and that gain is counted. One that runs out of steps may have up to 50 meV left. The size correction (after Kumagai and Oba) uses a static permittivity of 12 to 24 by axis.", "Where Ta has a partly filled d or f shell, its levels are less sure, since its structures and spins come from semilocal functionals, and a hybrid too can misplace such a shell.", "Each charge's spin was chosen at a k-point that splits degenerate levels, and in PBEsol unless another came close there, so a higher one may be the true one. Only the nearest neighbours are listed, so longer bonds may be left out.", "The remaining notes are on the crystal's structure and ground state.", "In a wide-gap oxide of Ti, V, Nb, Ta, Mo or W, the gap in r²SCAN is typically 0 to 15% below the measured edge of absorption, by our tests."], "caution": "Some of these results are doubtful; see the notes after them.", "values": {"host_band_gap_eV": 7.14, "stable_charges": [3, 2, 1, -2, -3], "transition_levels": [{"charges": "+3/+2", "above_valence_band_eV": 4.97, "below_conduction_band_eV": 2.17}, {"charges": "+2/+1", "above_valence_band_eV": 5.81, "below_conduction_band_eV": 1.33}, {"charges": "+1/-2", "above_valence_band_eV": 5.92, "below_conduction_band_eV": 1.22}, {"charges": "-2/-3", "above_valence_band_eV": 6.25, "below_conduction_band_eV": 0.88}]}, "structure": {"cell": {"a": 14.19, "b": 5.713, "c": 5.038}, "sites": [["Mg", "4c", 0, 0.1606, 0.25], ["Ta", "8d", 0.1598, 0.3215, 0.7424], ["O", "8d", 0.0793, 0.1155, 0.5902], ["O", "8d", 0.0962, 0.3952, 0.0712], ["O", "8d", 0.2442, 0.3745, 0.4176]], "relaxed_in": "r²SCAN", "starting_structure": "a guess, made by putting other elements into another crystal's structure, and relaxing or resizing it with learned potentials"}, "ground_state": {"method": "r²SCAN", "program": "our DFT code", "energy_above_hull_meV_per_atom": 0, "magnetic_order": "none"}, "notes_on_the_results": {"notes": ["VASP then ran DD-RSH-CAM on seven of the defect's structures and on the perfect cell, with the atoms held. Those are the states that were stable in r²SCAN or might become so, with any other spin that lay lowest in PBEsol but that neither of the two could hold, and the hybrid hasn't tested any other charge. The valence-band top is the perfect cell's highest level, moved by r²SCAN's step from its k-point to the true top, and the gap of 7.1 eV is DD-RSH-CAM's by our DFT code. These values leave out spin–orbit coupling, which narrows the ground state's gap by 0.03 eV. DD-RSH-CAM's share of exact exchange falls from 100% at short range to 24% at long range, which is the inverse of the crystal's electronic permittivity, and is half way between at 0.3 Å. Where a band edge is made of d levels whose shell isn't full, DD-RSH-CAM's gap can be far too wide: by 1 to 3 eV in the monoxides from MnO to NiO (Liu et al., 2020, J. Phys.: Condens. Matter 32, 015502). In our tests it is 0.7 eV too wide in TiO₂, whose shell is empty, and in LiCoO₂, whose cobalt has no moment, it is 6.5 eV where HSE06 gives 4.2.", "As the Fermi level rises through the gap, the defect's charge goes from +3 to +2, then +1, then −2, then −3. (+3/+2) lies 4.97 eV above the valence-band top and 2.17 eV below the conduction-band bottom. (+2/+1) lies 5.81 eV above the valence-band top and 1.33 eV below the conduction-band bottom. (+1/−2) lies 5.92 eV above the valence-band top and 1.22 eV below the conduction-band bottom. It takes more than one electron at once (negative U), and there the charge 0 lies 0.43 eV higher and −1 lies 0.37 eV higher. (−2/−3) lies 6.25 eV above the valence-band top and 0.88 eV below the conduction-band bottom.", "Counting from the valence-band top, the study from r²SCAN's energies, in HSE06's gap of 5.8 eV, has (+3/+2) at 4.23 eV; (+2/+1) at 4.75 eV; (+1/0) at 5.08 eV; (0/−3) at 5.10 eV. That puts (+3/+2) 1.52 eV, (+2/+1) 1.00 eV, (+1/0) 0.68 eV and (0/−3) 0.66 eV below HSE06's conduction-band bottom. Not all of that study's levels are settled.", "At a charge of +3, it has 6 O at 1.97 to 2.03 Å, where Mg had 6 O at 2.07 to 2.11 Å. At a charge of +2, with one unpaired electron and 73% of the atoms' spin on one Ta, it has 6 O at 2.01 to 2.06 Å, where Mg had 6 O at 2.07 to 2.11 Å. At a charge of +1, with two unpaired electrons and 54% of the atoms' spin on one Ta, it has 6 O at 2.02 to 2.08 Å, where Mg had 6 O at 2.07 to 2.11 Å. At a charge of −2, with one unpaired electron and 63% of the atoms' spin on one Ta, it has 6 O at 1.92 to 2.11 Å, where Mg had 6 O at 2.07 to 2.11 Å. At a charge of −3, with two unpaired electrons and 63% of the atoms' spin on four Ta, it has 6 O at 1.89 to 2.14 Å, where Mg had 6 O at 2.07 to 2.11 Å.", "At a charge of −1, DD-RSH-CAM leaves a force of 1.6 eV/Å, net of any in the perfect cell, on an atom of a localised state that misses being stable by 0.37 eV, so that state might gain up to some tenths of an eV by relaxing.", "In the study in r²SCAN, the last electron at a charge of −3 is bound hardly more deeply, if at all, than one that traps itself in the perfect crystal, which gains 0.62 eV with its self-interaction avoided. So it may belong or pass to the host, and that charge may not be stable."], "on_the_method": {"known_error": "This sort of defect wasn't checked systematically, but donors' levels deeper than 0.1 eV were 0.4 eV from measured ones on average, and anion vacancies' 0.2 eV."}}, "run_times": {"this_property": ["Our DFT code, r²SCAN DFPT permittivity and Born charges with their ground state (36 atoms, 24 k-points, further k-points of its own for the field's response): 24 s on 16 vCPUs (AMD EPYC).", "Our DFT code, RPA@r²SCAN dielectric matrix at one q-point with its ground state (36 atoms, 2 k-points, 1,704 empty bands, 150 eV screening cutoff): 2.1 min on 16 vCPUs (Intel Xeon).", "Our DFT code, DD-RSH-CAM single point (36 atoms, 18 k-points): 5.5 min on 16 vCPUs (Intel Xeon).", "Our DFT code, DD-RSH-CAM's screened stand-in single point with band energies (36 atoms, 18 k-points, bands at 2 k-points): 3.7 min on 16 vCPUs (Intel Xeon).", "Our DFT code, r²SCAN single point (36 atoms, 24 k-points): 12 s on 4 vCPUs (Intel Xeon).", "Our DFT code, HSE06 single point with band energies (36 atoms, 18 k-points, bands at 2 k-points): 74 s on 16 vCPUs (AMD EPYC).", "Our DFT code, r²SCAN single point with band energies (36 atoms, 50 k-points, bands at 4 k-points): 5 s on 16 vCPUs (AMD EPYC).", "Our DFT code, r²SCAN DFPT Γ-point phonons, permittivity and Born charges with their ground state (36 atoms, 24 k-points, further k-points of its own for the field's response): 77 s on 16 vCPUs (AMD EPYC).", "pydefect, finite-size charge corrections, 43 runs: 2 to 3 s each on 4 vCPUs, summing to 88 s.", "Its runs, timed or not, include those on the perfect crystal, and the semilocal search for the defect's structures."]}}